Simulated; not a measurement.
{"formula": "TlF", "space_group": "P4/nmm", "property": "band gap under pressure", "method": {"name": "r²SCAN+rVV10, from cells of slightly less and more volume with the shape and atoms relaxed, at 0 K", "program": "dft", "known_error": "In our tests of r²SCAN on nine mostly stiff crystals without moments, the gap's dE/d ln V was on average 1.0 eV from the measured one and its dE/dP 7 meV per GPa, though a soft crystal's error per GPa can be many times that."}, "notes": ["Its molecules, chains or layers are only weakly bound to one another, so the modulus, and any slope per GPa, is rough.", "The slopes leave out spin–orbit coupling, which can change them.", "The remaining notes are on the crystal's structure and ground state.", "Without spin–orbit coupling, the gap in r²SCAN+rVV10 of a halide of Tl or Pb is typically about 10% too narrow.", "With spin–orbit coupling a gap in r²SCAN+rVV10 is usually too narrow, so it needn't be nearer the real one than the gap without."], "structure": {"origin_choice": 2, "cell": {"a": 3.643, "c": 6.131}, "sites": [["Tl", "2c", 0.25, 0.25, 0.2395], ["F", "2c", 0.25, 0.25, 0.6343]], "relaxed_in": "r²SCAN+rVV10", "starting_structure": "a calculated one from the Materials Project"}, "values": {"gap_slope_with_pressure_meV_per_GPa": -114, "gap_slope_with_log_volume_eV": 2.78, "least_direct_gap_slope_with_log_volume_eV": 2.01, "hydrostatic_bulk_modulus_GPa": 24.3}, "measured": ["Measured on TlF (Pbcm): bulk modulus 19.1 GPa."], "ground_state": {"method": "r²SCAN+rVV10", "program": "dft", "energy_above_hull_meV_per_atom": 0, "band_gap_eV": 3.1, "band_gap_with_spin_orbit_eV": 2.93, "magnetic_order": "none"}, "notes_on_the_results": {"notes": ["With 2% less and more volume (steps of 0.02 in ln V), and the shape and atoms relaxed, the pressure changes by +0.52 and −0.45 GPa, which is a bulk modulus of 24.3 GPa. Each 1% of volume changes a by 0.25% and c by 0.50%.", "The r²SCAN+rVV10 gap changes by −56 meV when squeezed and by +55 meV when stretched, so dE/d ln V is 2.78 eV and dE/dP is −114.4 meV per GPa.", "The least direct gap changes by −39 meV when squeezed and by +42 meV when stretched, so its dE/d ln V is 2.01 eV and its dE/dP is −82.8 meV per GPa."]}, "run_times": {"this_property": ["r²SCAN+rVV10 relaxation in a fixed cell, 5 runs (4 atoms, 486 k-points): from 6 s (1 step) to 11 s (4 steps) on 4 vCPUs (AMD EPYC), summing to 40 s.", "r²SCAN+rVV10 single point with band energies, 3 runs (4 atoms, bands at 50 k-points): from 5 s (128 k-points) to 5 s (100 k-points) on 4 vCPUs (AMD EPYC), summing to 15 s.", "Together these used 3.7 vCPU-minutes."]}}